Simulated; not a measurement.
{"formula": "Cu2FeGeS4", "space_group": "I-4", "property": "refractive index and optical absorption", "method": {"name": "r²SCAN by independent particles, moved to HSE06's gap, without excitons, local fields, phonons or spin–orbit coupling", "program": "dft", "known_error": "We have no test on magnets, and in our tests on 54 other crystals with direct gaps over 1.2 eV, it missed the refractive index measured below the gap by 3% on average."}, "notes": ["HSE06 can open a false gap in a magnetic chalcogenide, pnictide or intermetallic compound of V, Cr, Fe, Co or Ni that is really a metal, or make a real gap far too wide: in one of our tests three times the measured one.", "The onsets share the error of HSE06's gap. In our tests on 44 magnetic insulators of 3d metals, HSE06 missed the measured gap, mostly an edge of absorption, by 0.7 eV on average, and was usually too wide.", "The remaining notes are on the crystal's structure and ground state.", "r²SCAN can choose the wrong magnetic order, or give one to a crystal that really has none."], "caution": "Some of these results are doubtful; see the notes after them.", "structure": {"cell": {"a": 5.264, "c": 10.653}, "sites": [["Cu", "2a", 0, 0, 0], ["Cu", "2c", 0, 0.5, 0.25], ["Fe", "2b", 0, 0, 0.5], ["Ge", "2d", 0, 0.5, 0.75], ["S", "8g", 0.2485, 0.2543, 0.6264]], "relaxed_in": "r²SCAN", "starting_structure": "a calculated one from the Alexandria database"}, "values": {"refractive_index_at_long_wavelengths": 2.84, "electronic_permittivity": 8.08, "refractive_index_at_589_nm": 3.35, "refractive_index_at_589_nm_by_polarisation": {"across c": 3.41, "along c": 3.26}, "birefringence_at_long_wavelengths": 0.015, "birefringence_at_589_nm": 0.214, "abbe_number": null, "onset_of_direct_absorption_at_1_per_μm_eV": 1.93, "onset_above_band_gap_eV": 0.01, "onset_of_direct_absorption_at_10_per_μm_eV": 2.45, "direct_absorption_at_589_nm_per_μm": 3.8, "efficiency_of_an_ideal_solar_cell_0.5_μm_thick_by_direct_absorption_percent": 23.8}, "ground_state": {"method": "r²SCAN", "program": "dft", "energy_above_hull_meV_per_atom": 0, "magnetic_order": "antiferromagnetic"}, "notes_on_the_results": {"notes": ["Every transition is moved up by 1.25 eV, which makes the least direct gap 1.93 eV, as in HSE06. That is also its band gap, to within 0.02 eV.", "The transition across r²SCAN's least direct gap is weak: its Kane energy 2|p|²/m is 0.03 eV, as a mean over polarisations (0.00 across c and 0.09 along c). No transition at that point up to 3.0 eV higher has a mean Kane energy of 1 eV.", "Some polarisation reaches 1 per μm at 1.93 eV, and at 2.07 eV all of them do, a spread of 0.14 eV. By axis, it is first reached at 1.98 eV across c and 1.93 eV along c.", "Up to 9 eV, the mean ε₂, smoothed by 0.1 eV, has peaks of 9.0 at 3.2 eV and 7.8 at 7.4 eV.", "Light of 589 nm lies above the direct gap, so the index there is the real part of a complex one, which we haven't tested and which can change fast with the wavelength. The mean index rises by 0.5457 from 656 to 486 nm, for an Abbe number of 4.3, which doesn't count, since the crystal absorbs at or near those wavelengths.", "Sunlight (AM1.5G) offers 16.4 mA/cm² above the band gap of 1.92 eV, of which a film 500 nm thick on a mirror, with no reflection at its front, absorbs 15.9. With only the radiative loss of a perfect absorber with that gap, a film's efficiency would be 23.8%. That is as uncertain as the absorption near the edge.", "The shift exceeds the gap that it corrects, so the strength of the absorption near the edge is uncertain. Where that absorption is strong, the index is uncertain too, even at long wavelengths. In a magnet one shift for all transitions is crude, and those within an ion's own shell, which colour many such crystals, are missing.", "The order of its spins splits polarisations that the given structure makes alike, so the spread of the onsets is unsure, and the birefringence may owe something to that order.", "The remaining notes are on the crystal's structure and ground state.", "Without a U, the gap in r²SCAN of a compound with moments on an open d shell can be several times too narrow."]}, "run_times": {"this_property": ["HSE06 single point with band energies (16 atoms, 30 k-points, bands at 11 k-points, spin-polarised): 1.8 min on 16 vCPUs (AMD EPYC).", "r²SCAN single point with independent-particle optics (16 atoms, 140 k-points, 161 bands, k·p interpolation between the k-points, spin-polarised): 2.4 min on 16 vCPUs (AMD EPYC).", "r²SCAN single point with independent-particle optics (16 atoms, 140 k-points, 1 k-point for the optics, 33 empty bands, spin-polarised): 2.6 min on 16 vCPUs (AMD EPYC).", "Together these used 1.8 vCPU-hours."]}}